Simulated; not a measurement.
{"formula": "PbTe", "space_group": "Fm-3m", "property": "the optical frequencies, with the atoms that move in each", "method": {"name": "lattice dynamics at Γ, starting from the crystal as relaxed in r²SCANh", "program": "our DFT code", "run_in": "r²SCANh", "as_run": ["Our DFT code calculated the vibrations at Γ by perturbation theory in r²SCANh, for the relaxed crystal."], "by_quantity": ["highest phonon at Γ without LO–TO splitting: r²SCANh; negative for an imaginary frequency, though too near zero to be told from a real one"], "in_general": "The harmonic frequencies at the zone centre of the primitive cell are calculated in the ground state's own method and magnetic order, for a metal or an insulator. They leave out the longitudinal shift, anharmonicity and the rest of the zone, so they can't show that a crystal is stable. Against 15 or more crystals' measurements, r²SCAN's and HSE06's highest frequency was typically 2 or 3% off, more if soft. Our DFT code gives the force constants, or VASP the forces on displaced atoms, from which our own scripts take them. The scripts impose the crystal's symmetry and the acoustic sum rule, and find the modes."}, "notes": ["Our DFT code calculated the vibrations at Γ by perturbation theory in r²SCANh, for the relaxed crystal."], "caution": "Some of these results are doubtful; see the notes after them.", "values": {"lowest_optical_vibration_at_Γ_in_cm⁻¹": -15, "highest_vibration_at_Γ_without_the_longitudinal_shift_in_cm⁻¹": -15}, "structure": {"cell": {"a": 6.523}, "sites": [["Pb", "4a", 0, 0, 0], ["Te", "4b", 0.5, 0.5, 0.5]], "relaxed_in": "r²SCANh", "starting_structure": "a measured one from the Crystallography Open Database"}, "notes_on_the_results": {"notes": ["Optical vibrations at Γ in cm⁻¹: 15i (×3). Its kinetic energy is 62% Te and 38% Pb. In a polar crystal these are the transverse frequencies.", "The lowest frequency is too near zero to tell whether the crystal would distort, since for such a vibration a real one under 20 cm⁻¹ can't be told from an imaginary one.", "With an imaginary vibration, no element's frequency in step with its copies is given, nor the root mean square of all."], "on_the_method": {"caveats": ["The lowest frequency is too near zero to tell whether the crystal would distort, since for such a vibration a real one under 20 cm⁻¹ can't be told from an imaginary one."]}}, "run_times": {"this_calculation": ["Our DFT code, r²SCANh DFPT Γ-point phonons with their ground state (2 atoms, 7×7×7 k-mesh): 4.2 min on 16 vCPUs (Intel Xeon)."]}}